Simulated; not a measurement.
{"formula": "Ca2Ta2O7", "space_group": "C2", "property": "relaxed structure and ground state", "method": {"name": "PBE+D3", "program": "dft", "in_general": "The crystal is relaxed with density functional theory in a plane-wave PAW code, using PBE+D3, with spin. That is PBE, a GGA functional, with the D3(BJ) correction for dispersion forces. DFT starts from a learned potential's guess (PET-MAD or PET-OMat) where that lies near the starting structure, and from the starting structure too where the guess goes far. A few collinear magnetic orders are tried wherever a moment survives, and the relaxation keeps the starting symmetry unless such an order lowers it. All this is at 0 K, for perfectly ordered crystals, without zero-point energy, spin–orbit coupling or a Hubbard U."}, "values": {"volume_Å3_per_atom": 12.95, "density_g_per_cm3": 6.46, "formation_energy_eV_per_atom": -3.093, "band_gap_eV": 3.39, "least_direct_gap_eV": 3.51, "magnetic_order": "none"}, "structure": {"cell": {"a": 12.745, "b": 7.394, "c": 42.533, "beta": 95.66}, "sites": [["Ca", "2a", 0, 0, 0], ["Ca", "2b", 0, 0.0198, 0.5], ["Ca", "4c", 0.0278, 0.298, 0.3562], ["Ca", "4c", 0.0706, 0.7946, 0.9268], ["Ca", "4c", 0.0748, 0.035, 0.7154], ["Ca", "4c", 0.1033, 0.754, 0.5677], ["Ca", "4c", 0.1013, 0.264, 0.5715], ["Ca", "4c", 0.1243, 0.5143, 0.8602], ["Ca", "4c", 0.1282, 0.284, 0.1392], ["Ca", "4c", 0.1217, 0.7931, 0.1434], ["Ca", "4c", 0.1504, 0.5234, 0.4262], ["Ca", "4c", 0.1742, 0.7719, 0.2879], ["Ca", "4c", 0.1841, 0.2739, 0.7879], ["Ca", "4c", 0.1937, 0.263, 0.2922], ["Ca", "4c", 0.247, 0.2439, 0.0031], ["Ta", "2a", 0, 0.5453, 0], ["Ta", "2b", 0, 0.5143, 0.5], ["Ta", "4c", 0.0365, 0.775, 0.3559], ["Ta", "4c", 0.062, 0.2667, 0.9308], ["Ta", "4c", 0.0601, 0.5297, 0.2102], ["Ta", "4c", 0.0655, 0.0286, 0.2188], ["Ta", "4c", 0.0702, 0.5019, 0.7166], ["Ta", "4c", 0.1175, 0.0208, 0.8554], ["Ta", "4c", 0.1297, 0.0358, 0.4281], ["Ta", "4c", 0.1874, 0.7793, 0.7839], ["Ta", "4c", 0.1889, 0.014, 0.0704], ["Ta", "4c", 0.1876, 0.5173, 0.0716], ["Ta", "4c", 0.2114, 0.0193, 0.6416], ["Ta", "4c", 0.2115, 0.522, 0.6408], ["Ta", "4c", 0.2483, 0.7675, 0.4979], ["O", "4c", 0.0029, 0.7058, 0.312], ["O", "4c", 0.0038, 0.5155, 0.4532], ["O", "4c", 0.0038, 0.0148, 0.4494], ["O", "4c", 0.0156, 0.311, 0.3041], ["O", "4c", 0.0182, 0.0302, 0.1702], ["O", "4c", 0.0188, 0.28, 0.2162], ["O", "4c", 0.0358, 0.062, 0.0625], ["O", "4c", 0.0424, 0.5695, 0.2576], ["O", "4c", 0.0574, 0.4214, 0.0854], ["O", "4c", 0.0565, 0.1916, 0.885], ["O", "4c", 0.0589, 0.7997, 0.8749], ["O", "4c", 0.0593, 0.9798, 0.649], ["O", "4c", 0.0609, 0.3272, 0.9754], ["O", "4c", 0.0609, 0.5166, 0.1649], ["O", "4c", 0.0649, 0.7291, 0.977], ["O", "4c", 0.0646, 0.597, 0.6288], ["O", "4c", 0.0672, 0.2415, 0.4063], ["O", "4c", 0.0724, 0.8295, 0.4018], ["O", "4c", 0.0821, 0.9769, 0.7735], ["O", "4c", 0.0929, 0.5828, 0.7967], ["O", "4c", 0.1004, 0.0262, 0.264], ["O", "4c", 0.1024, 0.3118, 0.5081], ["O", "4c", 0.1019, 0.7192, 0.5071], ["O", "4c", 0.1173, 0.7814, 0.21], ["O", "4c", 0.1377, 0.5222, 0.0258], ["O", "4c", 0.1391, 0.7603, 0.0795], ["O", "4c", 0.1403, 0.5719, 0.3639], ["O", "4c", 0.1491, 0.9282, 0.3421], ["O", "4c", 0.1551, 0.4653, 0.9211], ["O", "4c", 0.1594, 0.271, 0.6339], ["O", "4c", 0.1584, 0.3145, 0.7364], ["O", "4c", 0.1607, 0.7161, 0.7382], ["O", "4c", 0.174, 0.09, 0.9427], ["O", "4c", 0.181, 0.5181, 0.6858], ["O", "4c", 0.1844, 0.9743, 0.0242], ["O", "4c", 0.1892, 0.2384, 0.8397], ["O", "4c", 0.1878, 0.9874, 0.5953], ["O", "4c", 0.1963, 0.8552, 0.8288], ["O", "4c", 0.1958, 0.0433, 0.1173], ["O", "4c", 0.2033, 0.1005, 0.2066], ["O", "4c", 0.2074, 0.4615, 0.2249], ["O", "4c", 0.2123, 0.2072, 0.4562], ["O", "4c", 0.2099, 0.8202, 0.4534], ["O", "4c", 0.2263, 0.0145, 0.5138], ["O", "4c", 0.2328, 0.0388, 0.6888], ["O", "4c", 0.2318, 0.267, 0.3511], ["O", "4c", 0.2342, 0.5324, 0.5957], ["O", "4c", 0.2356, 0.2619, 0.0618], ["O", "4c", 0.2498, 0.4865, 0.1144]], "relaxed_in": "PBE+D3", "starting_structure": "a measured one from the Crystallography Open Database", "before_relaxation": {"space_group": "C2", "cell": {"a": 12.726, "b": 7.38, "c": 42.358, "beta": 95.77}, "sites": [["Ca", "2a", 0, 0, 0], ["Ca", "2b", 0, 0.017, 0.5], ["Ca", "4c", 0.0329, 0.277, 0.3564], ["Ca", "4c", 0.0643, 0.768, 0.9269], ["Ca", "4c", 0.0737, 0.0261, 0.7142], ["Ca", "4c", 0.1011, 0.7537, 0.5693], ["Ca", "4c", 0.1043, 0.267, 0.5716], ["Ca", "4c", 0.1237, 0.515, 0.8587], ["Ca", "4c", 0.1274, 0.2707, 0.1422], ["Ca", "4c", 0.1275, 0.7757, 0.1409], ["Ca", "4c", 0.1521, 0.5176, 0.4274], ["Ca", "4c", 0.1764, 0.7809, 0.2878], ["Ca", "4c", 0.1838, 0.267, 0.7875], ["Ca", "4c", 0.1858, 0.2807, 0.2889], ["Ca", "4c", 0.2469, 0.2422, 0.0023], ["Ta", "2a", 0, 0.5389, 0], ["Ta", "2b", 0, 0.5151, 0.5], ["Ta", "4c", 0.0361, 0.7717, 0.3559], ["Ta", "4c", 0.0606, 0.2609, 0.9306], ["Ta", "4c", 0.0618, 0.5286, 0.2112], ["Ta", "4c", 0.0659, 0.0284, 0.2184], ["Ta", "4c", 0.0715, 0.5022, 0.7159], ["Ta", "4c", 0.1174, 0.017, 0.8559], ["Ta", "4c", 0.1305, 0.0341, 0.4284], ["Ta", "4c", 0.186, 0.776, 0.7839], ["Ta", "4c", 0.1892, 0.0075, 0.0707], ["Ta", "4c", 0.1894, 0.508, 0.0717], ["Ta", "4c", 0.2112, 0.021, 0.642], ["Ta", "4c", 0.2126, 0.523, 0.641], ["Ta", "4c", 0.2482, 0.7679, 0.4982], ["O", "4c", 0.0022, 0.713, 0.3122], ["O", "4c", 0.003, 0.517, 0.4538], ["O", "4c", 0.0062, 0.009, 0.4492], ["O", "4c", 0.0145, 0.316, 0.3046], ["O", "4c", 0.0176, 0.024, 0.1706], ["O", "4c", 0.0185, 0.282, 0.2163], ["O", "4c", 0.0361, 0.057, 0.0629], ["O", "4c", 0.044, 0.562, 0.2583], ["O", "4c", 0.0546, 0.426, 0.0843], ["O", "4c", 0.0563, 0.188, 0.8849], ["O", "4c", 0.0585, 0.8, 0.875], ["O", "4c", 0.0595, 0.983, 0.6489], ["O", "4c", 0.0603, 0.323, 0.9753], ["O", "4c", 0.0627, 0.512, 0.1662], ["O", "4c", 0.0661, 0.723, 0.9772], ["O", "4c", 0.0674, 0.603, 0.628], ["O", "4c", 0.0701, 0.24, 0.4066], ["O", "4c", 0.0728, 0.836, 0.402], ["O", "4c", 0.0803, 0.973, 0.7738], ["O", "4c", 0.0926, 0.579, 0.7965], ["O", "4c", 0.1, 0.034, 0.2633], ["O", "4c", 0.1004, 0.313, 0.5069], ["O", "4c", 0.1031, 0.72, 0.5064], ["O", "4c", 0.1182, 0.781, 0.2124], ["O", "4c", 0.1364, 0.515, 0.0267], ["O", "4c", 0.1399, 0.759, 0.0788], ["O", "4c", 0.1408, 0.573, 0.3629], ["O", "4c", 0.1449, 0.937, 0.3429], ["O", "4c", 0.1563, 0.454, 0.9223], ["O", "4c", 0.1603, 0.274, 0.6346], ["O", "4c", 0.16, 0.322, 0.7363], ["O", "4c", 0.1611, 0.717, 0.7388], ["O", "4c", 0.1745, 0.091, 0.9425], ["O", "4c", 0.1815, 0.52, 0.6857], ["O", "4c", 0.1834, 0.974, 0.0248], ["O", "4c", 0.1865, 0.233, 0.8399], ["O", "4c", 0.1889, 0.991, 0.596], ["O", "4c", 0.1946, 0.851, 0.8291], ["O", "4c", 0.1969, 0.041, 0.1171], ["O", "4c", 0.2046, 0.101, 0.2053], ["O", "4c", 0.208, 0.458, 0.2259], ["O", "4c", 0.2142, 0.209, 0.4563], ["O", "4c", 0.2135, 0.819, 0.4537], ["O", "4c", 0.2274, 0.013, 0.5136], ["O", "4c", 0.2336, 0.042, 0.6888], ["O", "4c", 0.2345, 0.271, 0.3513], ["O", "4c", 0.2348, 0.532, 0.5962], ["O", "4c", 0.2377, 0.262, 0.0633], ["O", "4c", 0.2466, 0.492, 0.1156]]}}, "measured": ["The calculation began from the structure of COD 1526160 (Grey et al., Journal of Solid State Chemistry, 2001)."], "notes_on_the_results": {"notes": ["Relaxed Ca₂Ta₂O₇: space group C2, 154 atoms in the primitive cell, 12.95 Å³ per atom, 6.46 g/cm³", "Neighbours: Ca1, Ca5, Ca6, Ca7 and Ca11 have 8 O at 2.29 to 2.93 Å [more O from 3.49 Å]. Ca2 has 8 O (2 at 2.16, 4 at 2.53 to 2.58 and 2 at 2.89 Å, the nearest two 178° apart) [distorted CaO₈ hexagonal bipyramid]. Ca3 has 7 O at 2.18 to 2.64 Å [1 more O at 3.23 Å]. Ca4 has 7 O (2 at 2.20 and 5 at 2.47 to 2.68 Å, the nearest two 167° apart) [1 more O at 3.22 Å]. Ca8 and Ca10 have 8 O at 2.36 to 3.12 Å [1 more O at 3.50 to 3.59 Å]. Ca9 and Ca12 have 7 O at 2.22 to 2.75 Å [more O from 3.23 Å]. Ca13 has 8 O (2 at 2.20 to 2.21 and 6 at 2.53 to 2.81 Å, the nearest two 173° apart) [CaO₈ hexagonal bipyramid]. Ca14 has 8 O (6 at 2.35 to 2.53 and 2 at 3.23 to 3.24 Å) [1 more O at 3.35 Å]. Ca15 has 8 O at 2.28 to 2.88 Å. Ta1, Ta2, Ta4, Ta5, Ta6, Ta8, Ta10, Ta11, Ta13 and Ta15 have 6 O at 1.91 to 2.11 Å [TaO₆ octahedron, uneven bonds, angles 80 to 102°]. Ta3, Ta12 and Ta14 have 6 O at 1.93 to 2.04 Å [TaO₆ octahedron, angles 83 to 99°]. Ta7 and Ta9 have 6 O at 1.91 to 2.13 Å [TaO₆ octahedron, uneven bonds, angles 80 to 112°]. O1, O5, O7, O10, O12, O13, O18, O19, O20, O22, O23, O25, O26, O27, O29, O30, O33, O34, O42, O43, O46 and O47 have 2 Ta at 1.94 to 2.13 Å (133 to 147° apart) and 2 Ca at 2.47 to 2.88 Å. O2, O3, O4, O11, O14, O15, O17, O21, O31, O35, O36, O37, O39 and O45 have 1 Ta at 1.91 to 2.01 Å and 3 Ca at 2.16 to 2.49 Å. O6, O9, O28 and O40 have 2 Ta at 1.93 to 1.98 Å (139 to 146° apart) and 1 Ca at 2.57 to 2.81 Å. O8, O16, O38 and O41 have 2 Ta at 1.96 to 2.07 Å (132 to 139° apart) and 2 Ca (1 at 2.51 to 2.77 and 1 at 2.93 to 3.24 Å). O24 and O32 have 2 Ta at 1.99 to 2.12 Å (129 to 137° apart) and 2 Ca (1 at 2.39 to 2.53 and 1 at 2.74 to 2.84 Å). O44 has 2 Ta at 1.97 and 1.98 Å (139° apart) and 2 Ca at 2.86 and 2.89 Å. O48 has 2 Ta at 1.97 and 2.04 Å (136° apart) and 2 Ca at 2.48 and 2.52 Å. O49 has 2 Ta at 1.93 and 2.04 Å (145° apart) and 2 Ca at 2.47 and 3.12 Å. The shortest Ca–Ta distance is 3.36 Å, Ca–Ca 3.61 Å and Ta–Ta 3.65 Å.", "DFT ends in this structure both from the starting structure and from a learned potential's guess.", "Formation energy: −3.093 eV per atom, from fcc Ca (space group Fm-3m), bcc Ta (space group Im-3m) and O₂ molecules.", "Magnetism: no moments survive from a start with parallel spins.", "Band gap (PBE+D3): 3.39 eV, indirect, from the zone-boundary point k = (1, 0, 0) to Γ. The least direct gap is 3.51 eV, at Γ. Here k is in the reciprocal axes of the conventional cell."]}, "run_times": {"this_calculation": ["The learned potential PET-MAD, first guess at the structure, which DFT may not use (154 atoms): 81 s on 4 vCPUs (Intel Xeon).", "PBE+D3 single point, 3 runs (154 atoms): from 2.1 min (9 k-points, spin-polarised) to 6.1 min (25 k-points) on 16 vCPUs (Intel Xeon), summing to 10 min.", "PBE+D3 relaxation, 3 runs (154 atoms, 9 k-points): from 2.4 min (10 steps) to 3.0 min (13 steps) on 16 vCPUs (AMD EPYC), summing to 7.9 min.", "PBE+D3 single point with band energies, 2 runs (154 atoms, 9 k-points): 4.0 min (bands at 20 k-points) and 5.1 min (bands at 24 k-points) on 16 vCPUs.", "s-dftd3, D3 dispersion energies at several volumes (154 atoms): 2 s on 4 vCPUs (Intel Xeon).", "Together these used 7.4 vCPU-hours."]}}